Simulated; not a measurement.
{"formula": "Pa2SeBr8", "space_group": "C2/m", "property": "spin–orbit splittings at the band edges", "method": {"name": "r²SCAN with spin–orbit coupling", "program": "dft", "known_error": "In our tests on 11 semiconductors with no atom heavier than tellurium, r²SCAN's split-off energies were typically 5% under the measured ones (in Carrier and Wei, arXiv:cond-mat/0403409), while its gaps are usually too narrow, and its spin splittings have had only one test against measurement (Sakano et al., arXiv:1205.3005)."}, "notes": ["The bands, and so the gap, were made self-consistent with spin–orbit coupling, with no atom moved.", "The crystal has an inversion, which with time reversal keeps every level twofold, so no band's spins are split.", "Coordinates of k are in the reciprocal axes of the conventional cell.", "The remaining notes are on the crystal's structure and ground state.", "Few compounds of Pa have been made, so a missing competing phase is likelier than usual.", "Where empty 5f levels set the gap, that in r²SCAN+rVV10 can be far narrower than a hybrid functional's, and we haven't tested it against measurement.", "With spin–orbit coupling a gap in r²SCAN+rVV10 is usually too narrow, so it needn't be nearer the real one than the gap without."], "caution": "The crystal's structure or ground state is in some doubt; see the notes after the results.", "structure": {"cell": {"a": 14.133, "b": 8.848, "c": 7.645, "beta": 113.42}, "sites": [["Pa", "4i", 0.1936, 0, 0.0067], ["Se", "2a", 0, 0, 0], ["Br", "4i", 0.1288, 0, 0.6326], ["Br", "4i", 0.2955, 0, 0.3826], ["Br", "8j", 0.137, 0.3128, 1.0048]], "relaxed_in": "r²SCAN+rVV10", "starting_structure": "a calculated one from the Alexandria database"}, "values": {"r²SCAN_gap_without_the_coupling_eV": 1.34, "r²SCAN_gap_with_the_coupling_eV": 1.08, "valence_top_at": "zone-boundary point k = (0, 0, 0.5)", "conduction_bottom_at": "zone-boundary point k = (0, 0, 0.5)", "valence_spin_splitting_meV": 0, "valence_spin_splitting_coefficient_α_eV_Å": 0, "conduction_spin_splitting_meV": 0, "conduction_spin_splitting_coefficient_α_eV_Å": 0}, "ground_state": {"method": "r²SCAN+rVV10", "program": "dft", "energy_above_hull_meV_per_atom": 63, "magnetic_order": "none"}, "notes_on_the_results": {"notes": ["Without the coupling, the conduction edge at Γ has three levels within 79 meV. With it, the second pair of levels there lies 151 meV higher than the first, and the third 187 meV higher. The closest fit to one threefold level has a split-off energy of 158 meV. That doesn't count as a value, since they may be unrelated f levels of Pa.", "Without the coupling, the valence edge isn't a threefold level that lies clear of the other bands, so it gets no split-off energy.", "The remaining notes are on the crystal's structure and ground state.", "The crystal's relaxation moved far from the starting structure."]}, "run_times": {"this_property": ["r²SCAN single point, 2 runs (11 atoms): 19 s (24 k-points) and 55 s (105 k-points) on 4 vCPUs (Intel Xeon).", "r²SCAN single point with band energies (11 atoms, 24 k-points, bands at 62 k-points): 10 s on 16 vCPUs (Intel Xeon).", "r²SCAN single point with band energies (11 atoms, 24 k-points, bands at 15 k-points): 18 s on 4 vCPUs (Intel Xeon).", "r²SCAN+SOC single point with band energies (11 atoms, 24 k-points, with a search for the band edges over many further k-points): 14 s on 16 vCPUs (Intel Xeon).", "Together these used 13 vCPU-minutes."]}}